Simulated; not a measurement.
{"formula": "CaBr2", "space_group": "Pnnm", "property": "relaxed structure and ground state", "method": {"name": "r²SCAN", "program": "VASP 6.6.1", "in_general": "The crystal is relaxed with density functional theory in VASP, a plane-wave PAW code, using r²SCAN, a meta-GGA functional, with spin. DFT starts from a learned potential's guess (PET-MAD or PET-OMat) where that lies near the starting structure, and from the starting structure too where the guess goes far. A few collinear magnetic orders are tried wherever a moment survives, and the relaxation keeps the starting symmetry unless such an order lowers it. All this is at 0 K, for perfectly ordered crystals, without zero-point energy, spin–orbit coupling, a Hubbard U or long-range dispersion forces. VASP gives the energies, forces and stresses, and our own optimiser moves the atoms and the cell, with the stress corrected for the finite cutoff."}, "structure": {"cell": {"a": 6.576, "b": 6.942, "c": 4.33}, "sites": [["Ca", "2a", 0, 0, 0], ["Br", "4g", 0.2638, 0.3372, 0]], "relaxed_in": "r²SCAN", "starting_structure": "a measured one from the Crystallography Open Database", "before_relaxation": {"space_group": "Pnnm", "cell": {"a": 6.584, "b": 6.871, "c": 4.342}, "sites": [["Ca", "2a", 0, 0, 0], ["Br", "4g", 0.275, 0.325, 0]]}}, "values": {"volume_Å3_per_atom": 32.94, "density_g_per_cm3": 3.36, "formation_energy_eV_per_atom": -2.308, "cohesive_energy_eV_per_atom": 3.89, "band_gap_eV": 5.18, "least_direct_gap_eV": 5.18, "magnetic_order": "none"}, "measured": ["Measured at an unlisted temperature: a = 6.584 Å, b = 6.871 Å and c = 4.342 Å (Brackett et al., Journal of Inorganic and Nuclear Chemistry 25, 1295, 1963; COD 4031227). The relaxed volume is 0.6% larger. In the measured cell, the relaxed fractional coordinates put every atom within 0.12 Å of its measured place."], "notes_on_the_results": {"notes": ["Relaxed CaBr₂: space group Pnnm, 6 atoms in the primitive cell, 32.94 Å³ per atom, 3.36 g/cm³", "Neighbours: Ca has 6 Br (4 at 2.89 and 2 at 2.91 Å) [CaBr₆ octahedron, angles 83 to 97°]. Br has 3 Ca (2 at 2.89 and 1 at 2.91 Å).", "Formation energy: −2.308 eV per atom, from fcc Ca (space group Fm-3m) and solid Br₂ (space group Cmce).", "Cohesive energy: 3.89 eV per atom, from free atoms. The elements' own are Ca 2.09, Br 1.32. These all leave out spin–orbit coupling, which usually lowers a free atom's energy more than a bound one's, and so would probably lower the crystal's cohesive energy by up to about 0.10 eV per atom.", "Magnetism: no moments survive from a start with parallel spins.", "Band gap (r²SCAN): 5.18 eV, direct, at Γ."]}, "run_times": {"this_calculation": ["VASP, r²SCAN single point, 2 runs (6 atoms): 87 s (24 k-points, spin-polarised, light settings) and 1.8 min (120 k-points) on 4 vCPUs (AMD EPYC).", "The learned potential PET-OMat, finite-difference Hessian to precondition DFT's relaxation (6 atoms): 9 s on 4 vCPUs (AMD EPYC).", "VASP, r²SCAN relaxation (6 atoms, 24 k-points, 3 steps): 2.5 min on 4 vCPUs (AMD EPYC).", "VASP, r²SCAN single point with band energies (6 atoms, 48 k-points, bands at 91 k-points): 3.8 min on 4 vCPUs (AMD EPYC).", "Together these used 39 vCPU-minutes."]}}